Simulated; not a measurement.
{"step": "SiI3OCH(CH2N(CH3)2)(CH3)* → SiI2OCH(CH2N(CH3)2)(CH3)* + I*", "covered_by": "O*, 16 in the cell, or 10.4 a nm²", "face": "NiSi(111)", "about": "Part of a network of reactions for the thermal atomic layer deposition of NiSi on itself. The slab was cut from the crystal at rev-vdW-DF2's lattice (a = 5.156, b = 3.364, c = 5.600 Å), and is 8.2 Å thick, with its lowest 57% of atoms held and Ni and Si outermost. In rev-vdW-DF2 it had the lowest surface energy, by only 1 to 3%, of 39 endings of 9 low-index faces that aren't polar, each in its smallest cell, at chemical potentials midway between those of the film's equilibria with its two neighbouring solids. In rev-vdW-DF2's tests of this slab with Cl, CO and an adatom, a finer k-mesh than the energies' moved an energy of adsorption by up to 0.01 eV (0.8%), a wider cell (where the site was the same) by 0.009 eV (0.7%), and more held layers by 0.03 eV (2.3%), where the percentages are of those energies' mean size.", "method": "Plane-wave PAW DFT in our DFT code. rev-vdW-DF2 made the structures and vibrations, from starts that learned potentials proposed, and r²SCAN+rVV10, optB88-vdW and RPBE are single points on those structures. optB88-vdW is close kin to rev-vdW-DF2, so their agreement shows little. RPBE has no dispersion, so it binds large fragments too weakly, to the slab and to each other. A star marks what is adsorbed. Energies are electronic, with no zero-point energy unless they say so. PET-MAD ran with D3 dispersion. The slab is Ni56Si64, with its lowest 68 atoms held, in a cell of 1.54 nm² by 30 Å, with a dipole correction. Its k-mesh is 2×2 shifted for structures and 3×3 shifted for energies, which are extrapolated from a Gaussian smearing of 0.2 eV. Each energy had a search for lower electronic states. rev-vdW-DF2's also tested for a magnet, and the other methods have spin only where it found one. In a bond or a structure the slab's atoms are marked (s) and the layer's (l), and z is from the slab's highest atom under the layer alone. Atoms count as bonded within 1.22 times the sum of their covalent radii plus 0.1 Å, and hollows of different stacking aren't told apart. Wavenumbers are with the slab held still, so by the reduced mass the stretch of a bond to one of its atoms is too low, by up to about half where that atom is much the lighter. The layer is held still too, so the stretch of a heavy atom's bond to one of its light atoms can be several times too low. The layer's copies are spectators, and whatever the equation names is added to them. Every structure has that same count, which stay whole on the slab but are arranged anew, and its energy is taken against the layer alone, as its own search arranged it, which needn't be the lowest way. What is added can squeeze the spectators into the rest of a small cell, which can cost more than on a wide face at this coverage. Only a metal atom that is added, bare or in a complex, may bond to spectators, and not if one of its ligands is their like. Any other bond to one counts as another species, and so as another step. Whether such a layer would form, or last at a process's temperature, isn't tested here. Each reactant and product is at its lowest found, in a cell of its own with the whole layer. But SiI3OCH(CH2N(CH3)2)(CH3)* was sought by landing the free molecule, so a lower form may lie behind a barrier. A path may pass through such a form, and the values still count from the given one.", "the_layer_alone_in_rev-vdW-DF2": {"copies_by_their_bonds": {"O to 2 Si": 9, "O to 1 Ni and 2 Si": 5, "O to 2 Ni and 1 Si": 2}, "it_rebuilds_the_face": "It moves atoms of the slab by up to about 1.3 Å."}, "search": "The learned potential PET-MAD began 36 scans and 80 guesses with the bonds half made, tried tops in 144 further arrangements of the spectators, and refined the lowest.", "known_errors": ["Against 15 barriers of small molecules on Ru, Rh, Ir and NiAl, derived from measurements (three are those of functionals that match molecular beams, one of them RPBE), the mean absolute error was 0.41 eV (46% of the mean size) in rev-vdW-DF2, 0.50 (55%) in r²SCAN+rVV10, 0.35 (39%) in optB88-vdW and 0.16 (18%) in RPBE. On average rev-vdW-DF2 put the 7 from the gas 0.56 eV (77%) too low, the 5 splittings on the surface 0.29 eV (31%) too low and the 3 recombinations 0.28 eV (22%) too high. In rev-vdW-DF2, 29 differences between them of over 0.2 eV (0.87 on average) were 58% off, and 86% had the right sign. So rev-vdW-DF2 missed our pass mark (0.2 eV and 25%, with differences under 50% off and 85% right in sign). RPBE met it. Trends between faces are barely tested. No measured case had a halogen, a precursor or a large ligand, or was on Mo or a silicide.", "That check is of clean faces. Among spectators only two values were checked, water's binding among O on Ru and CO's barrier to burning among O on Rh (with 0.44 of a layer, against the measured 0.5), and the mean absolute error was 0.18 eV (20% of the mean size) in rev-vdW-DF2, 0.33 (37%) in r²SCAN+rVV10, 0.18 (21%) in optB88-vdW and 0.27 (30%) in RPBE. These are too few for a pass.", "A lower arrangement may exist. A fragment that is no step's reactant has seldom had such a start.", "Of 161 random states and tops on covered faces, a search twice as long from another seed found one lower by over 0.1 eV for 29 (18%), by 1.12 eV at most, and only a higher one for 25. It found one for 1 of the 2 that had none.", "In 14 random cases with no spin in the narrower cells, VASP's r²SCAN+rVV10 gave the saddles' heights over their two ends within 0.008 eV of this program's on average (1.0% of their mean size), and 0.04 eV at worst."], "outcome": "Its barrier is unknown, which doesn't show that the step is slow. At the top that was found, a spectator had reacted or been pushed off, or an atom of the slab had left its site. That may mean that the layer leaves it no room or reacts with it, or only that the search failed.", "reaction_energy_eV": {"covered": {"rev-vdW-DF2": 0.27, "r²SCAN+rVV10": 0.26, "optB88-vdW": 0.23, "RPBE": 0.97, "range": "0.74 eV, 171% of their mean size (0.04 eV without RPBE)", "signs": "agree"}}, "doubts": ["Some of these results are doubtful; see the notes after them."], "notes_on_the_results": {"doubts": ["SiI3OCH(CH2N(CH3)2)(CH3)*, with the layer, moves an atom of the slab by about 1.86 Å, so it doesn't simply lie on the face as that was cut.", "In rev-vdW-DF2 2 of 3 starts of SiI3OCH(CH2N(CH3)2)(CH3)* didn't stay as they were. The lowest of those moved an atom of the surface by 2.0 Å, 0.41 eV below the given state, which may be short-lived.", "SiI2OCH(CH2N(CH3)2)(CH3)*, with the layer, moves an atom of the slab by about 1.82 Å, so it doesn't simply lie on the face as that was cut.", "In rev-vdW-DF2 1 of 2 starts of SiI2OCH(CH2N(CH3)2)(CH3)* didn't stay as they were. The lowest of those moved an atom of the surface by 1.9 Å, 0.53 eV below the given state, which may be short-lived.", "I*, with the layer, moves an atom of the slab by about 1.79 Å, so it doesn't simply lie on the face as that was cut."]}, "run_times": ["a search for a fragment's layers with the learned potential PET-MAD (148 atoms): 8,500 s on 16 vCPUs (Intel Xeon).", "anneals by molecular dynamics, and relaxations with a learned potential, and not DFT (136 atoms): 166 s on one shared H100.", "relaxations with a learned potential, and not DFT (136 atoms): 2 s on one shared H100.", "rev-vdW-DF2 relaxation of a slab in our DFT code, 4 runs (136 atoms): 142 to 230 s each on 16 vCPUs (AMD EPYC, Intel Xeon).", "rev-vdW-DF2 single point on a slab in our DFT code, with a search for lower electronic states, 4 runs (136 to 159 atoms): 115 to 5,771 s each on 16 vCPUs (AMD EPYC, Intel Xeon).", "a search for a fragment's poses with the learned potential PET-MAD (143 atoms): 1,687 s on 16 vCPUs (Intel Xeon).", "a search for a step's saddles with the learned potential PET-MAD, 2 runs (143 to 159 atoms): 2,026 to 6,396 s each on 16 vCPUs (Intel Xeon).", "a search for a fragment's poses among spectators with the learned potential PET-MAD (159 atoms): 1,832 s on 16 vCPUs (Intel Xeon).", "rev-vdW-DF2 search for a saddle and its ends in our DFT code, with the learned potential PET-MAD choosing the steps, 2 runs (159 atoms): 1,339 to 3,569 s each on 16 vCPUs (AMD EPYC, Intel Xeon).", "r²SCAN+rVV10 single point on a slab in our DFT code, with a search for lower electronic states (136 atoms): 1,093 s on 16 vCPUs (Intel Xeon).", "optB88-vdW single point on a slab in our DFT code, with a search for lower electronic states (136 atoms): 139 s on 16 vCPUs (Intel Xeon).", "RPBE single point on a slab in our DFT code, with a search for lower electronic states (136 atoms): 99 s on 16 vCPUs (Intel Xeon).", "r²SCAN+rVV10 single point on a slab in our DFT code, with a search for lower electronic states, 2 runs (159 atoms): 696 to 837 s each on 32 vCPUs (AMD EPYC, Intel Xeon).", "optB88-vdW single point on a slab in our DFT code, with a search for lower electronic states, 2 runs (159 atoms): 465 to 722 s each on 32 vCPUs (Intel Xeon).", "RPBE single point on a slab in our DFT code, with a search for lower electronic states, 2 runs (159 atoms): 323 to 379 s each on 32 vCPUs (AMD EPYC).", "rev-vdW-DF2 force constants of an adsorbate by finite differences in our DFT code, 8 runs (159 atoms): 1,026 to 6,645 s each on 16 vCPUs (AMD EPYC, Intel Xeon).", "rev-vdW-DF2 single point on a slab in our DFT code, with a search for lower electronic states (159 atoms): 782 s on 32 vCPUs (AMD EPYC)."]}